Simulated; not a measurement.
{"formula": "KAlTe2", "space_group": "I4/mcm", "property": "Bader charges", "method": {"name": "r²SCAN+rVV10, with Bader's analysis of the density", "program": "our DFT code", "known_error": "In our tests on over 100 crystals, our DFT code's and VASP's mean charges of an element differed by 0.01 e in the median, and by about 0.3 e at most, in perchlorates, where our DFT code's match a calculation with all the electrons."}, "notes": ["A Bader charge is not an oxidation state: in a salt it's usually smaller, and in an alloy it also counts how the atoms share the space.", "Our own script averages the atoms' charges, and gives any maximum of the density on a bond between two like atoms of a non-metal or metalloid to those atoms.", "The values leave out spin–orbit coupling.", "The remaining notes are on the crystal's structure and ground state.", "The gap in r²SCAN+rVV10 is typically 20 to 30% too narrow, by our tests.", "With spin–orbit coupling a gap in r²SCAN+rVV10 is usually too narrow, so it needn't be nearer the real one than the gap without."], "values": {"mean_charges_e": {"K": 0.8, "Al": 1.99, "Te": -1.39}, "mean_basin_volumes_Å3": {"K": 21.2, "Al": 8.4, "Te": 48.6}}, "structure": {"cell": {"a": 8.559, "c": 6.927}, "sites": [["K", "4a", 0, 0, 0.25], ["Al", "4b", 0, 0.5, 0.25], ["Te", "8h", 0.1654, 0.6654, 0]], "relaxed_in": "r²SCAN+rVV10", "starting_structure": "a calculated one from the Materials Project"}, "ground_state": {"method": "r²SCAN+rVV10", "program": "our DFT code", "energy_above_hull_meV_per_atom": 0, "magnetic_order": "none"}, "run_times": {"this_property": ["Our DFT code, r²SCAN+rVV10 single point with Bader charges (8 atoms, 192 k-points): 17 s on 4 vCPUs (AMD EPYC)."]}}